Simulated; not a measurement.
{"formula": "AgCuS", "space_group": "Cmcm", "property": "point defect", "of": {"defect": "Ag on Cu's site"}, "method": {"name": "r²SCAN supercell at one k-point, searched from several starting structures in PBEsol, corrected for its size, and set against HSE06's band edges", "program": "VASP 6.6.1, with our DFT code for the band edges and the permittivity, and pydefect 0.10.1 for the correction"}, "notes": ["Charges from +2 to −2 were calculated, in a supercell of 48 atoms whose images lie 10.4 Å apart. There, at one mean-value k-point, away from Γ, VASP relaxed 15 defect structures with PBEsol, and then, with r²SCAN, the best at each charge that the defect held. A relaxation stops, often at its first step in the second functional, once it is predicted to gain under 4 meV more in the first or 8 meV in the second, and that gain is counted. One that runs out of steps may have up to 50 meV left. The size correction (after Kumagai and Oba) uses a static permittivity of 11.0 to 13.0 by axis, from our DFT code's perturbation theory with r²SCAN. That functional gives this crystal a direct gap of only 0.43 eV, so the permittivity is a rough one, from a coarse k-mesh that avoids the points of high symmetry.", "An electron that might trap itself beside it wasn't sought. Only the nearest neighbours are listed, so longer bonds may be left out.", "The remaining notes are on the crystal's structure and ground state.", "r²SCAN puts Cu's and Ag's filled d levels too high, so such a compound's gap is typically 0.6 to 1.1 eV too narrow, and can close."], "caution": "Some of these results are doubtful; see the notes after them.", "structure": {"cell": {"a": 3.93, "b": 6.767, "c": 8.273}, "sites": [["Ag", "4a", 0, 0, 0], ["Cu", "4c", 0, 0.4708, 0.25], ["S", "4c", 0, 0.8072, 0.25]], "relaxed_in": "r²SCAN", "starting_structure": "a measured one from the Crystallography Open Database"}, "values": {"stable_charges": null, "transition_levels": null, "formation_energy_with_fermi_level_at_valence_band_top_eV": null, "formation_energy_with_fermi_level_in_mid_gap_eV": null}, "ground_state": {"method": "r²SCAN", "program": "our DFT code", "energy_above_hull_meV_per_atom": 17, "magnetic_order": "none"}, "notes_on_the_results": {"notes": ["The band edges are HSE06's, by our DFT code, 1.0 eV apart. Aligned by the mean electrostatic potential, HSE06's valence-band top lies 0.65 eV below r²SCAN's, and its conduction-band bottom 0.04 eV below r²SCAN's, whose gap is 0.42 eV with the supercell's settings. Unless it is said below, a deep level stays put while those edges move, so its depth changes by that edge's shift.", "The defect's levels aren't settled, since at a charge of −2 the whole cell rearranged. Started from the same rearrangement, the perfect supercell gains nothing that matters in PBEsol, so the rearrangement is the defect's own, and reaches too far for this cell.", "The study goes on without counting those runs of the defect, so none of the numbers below is settled. That leaves no calculated state at a charge of −2, though one there may be stable. It may lie far lower, so any formation energy below may be far too high, and any charge beyond those that were calculated is a guess. The states that are counted give no level in the gap.", "At a charge of 0, it has 3 S at 2.43 to 2.48 Å and 4 Ag at 2.94 Å, where Cu had 3 S at 2.26 Å and 4 Ag at 2.86 Å.", "Formation energy, not settled: 0.22 eV with the Fermi level in mid-gap (0.22 eV at the valence-band top and 0.22 eV at the conduction-band bottom), under the conditions of growth that favour the defect most, with chemical potentials, counted from the elements at 0 K, of 0.00 eV for Ag and −0.21 eV for Cu, in equilibrium with elemental Ag, solid Ag₂S from the Materials Project and solid CuS from our own calculations. Under the conditions that favour it least, it costs 0.05 eV more. These energies put the crystal 17 meV per atom above its competing phases of other formulas, which is within the functional's error, so it is taken as level with them, which narrows the chemical potentials' range or fixes them.", "At a charge of −2 at least one starting structure didn't settle, or rearranged the whole cell, and is left out. Where Ag has a partly filled d or f shell, its levels are less sure, since r²SCAN misplaces such a shell.", "These further numbers aren't settled. A state at a charge of −2 isn't counted, since the whole cell rearranged. If it is counted, then by r²SCAN's own states, at 0 and −2, the uncounted state at a charge of −2 misses being stable by 0.54 eV. A carrier in a wide orbital is counted from its band edge there, and moves with it from r²SCAN to HSE06. The energy of so spread an electron depends on the cell. At its one k-point, the perfect crystal's lowest empty level lies 0.34 eV above the conduction-band bottom.", "Another form of this crystal is 1 meV per atom lower, so this one may be unstable to a distortion that this supercell can't hold.", "The remaining notes are on the crystal's structure and ground state.", "The crystal's relaxation began in space group Cmc2_1 with 6 atoms in the primitive cell, and ended within 0.03 Å of the higher symmetry of space group Cmcm."], "on_the_method": {"known_error": "This sort of defect wasn't checked systematically, but donors' levels deeper than 0.1 eV were 0.4 eV from measured ones on average, and anion vacancies' 0.6 eV; formation energies were 0.5 eV off for Schottky and Frenkel pairs, nearly all in halides, and a like calculation of neutral oxygen vacancies was 0.8 eV off."}}, "run_times": {"this_property": ["Our DFT code, r²SCAN single point, 2 runs (6 atoms): 13 s (108 k-points) and 27 s (384 k-points) on 4 vCPUs (Intel Xeon).", "Our DFT code, HSE06 single point with band energies (6 atoms, 144 k-points, bands at 4 k-points): 51 s on 16 vCPUs (Intel Xeon).", "Our DFT code, r²SCAN single point with band energies (6 atoms, 180 k-points, bands at 4 k-points): 16 s on 4 vCPUs (Intel Xeon).", "Our DFT code, r²SCAN DFPT permittivity and Born charges with their ground state (6 atoms, 108 k-points): 10 min on 4 vCPUs (Intel Xeon).", "Our DFT code, r²SCAN DFPT Γ-point phonons with their ground state (6 atoms, 108 k-points): 4.6 min on 16 vCPUs (Intel Xeon).", "pydefect, finite-size charge corrections, 13 runs: 2 to 4 s each on 4 vCPUs (AMD EPYC), summing to 33 s.", "Its runs, timed or not, include those on the perfect crystal, and any on an element, but not those behind its hull of competing phases."]}}